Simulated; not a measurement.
{"formula": "Ca2GaRhO5", "space_group": "Cmc2_1", "property": "piezoelectric response", "method": {"name": "r²SCAN, from the Berry phases and stresses of strained cells, the Born charges and the vibrations at Γ, at 0 K", "program": "dft", "known_error": "In our tests of r²SCAN on three crystals like wurtzite, d₃₃ was 2 to 20% from the measured one, and a soft crystal's coefficients, or those whose electrons' and atoms' parts largely cancel, can be much further off."}, "notes": ["The coefficients are the independent ones of one domain, in Voigt's notation, with x along a and y in the plane of a and b. e is for a held strain, and d for a free crystal. Both change sign in the inverted crystal.", "The remaining notes are on the crystal's structure and ground state.", "In our tests on compounds of Rh, Ir, Pd, Pt or Au with oxygen or a halogen, the gap in r²SCAN was typically 30 to 50% narrower than HSE06's, which may itself be too wide."], "values": {"largest_longitudinal_e_C_per_m2": 1.71, "largest_longitudinal_d_pC_per_N": 20.0, "largest_shear_d_pC_per_N": 19.3, "size_of_hydrostatic_d_pC_per_N": 13.9, "largest_longitudinal_g_mV_m_per_N": 134, "largest_thickness_coupling_k2_percent": 18.1, "largest_shear_thickness_coupling_k2_percent": 13.6, "largest_clamped_film_e31f_C_per_m2": 1.46, "largest_harvesting_figure_GPa": 15.1, "e_C_per_m2": {"e15": 0.58, "e24": 0.14, "e31": 0.5, "e32": 0.0, "e33": 1.71}, "d_pC_per_N": {"d15": 15.0, "d24": 2.6, "d31": -0.3, "d32": -5.8, "d33": 20.0}, "elastic_constants_GPa": {"C11": 279, "C12": 81.6, "C13": 52.6, "C22": 333, "C23": 97.4, "C33": 114, "C44": 54.1, "C55": 38.8, "C66": 60.7}}, "structure": {"cell": {"a": 3.219, "b": 12.875, "c": 10.188}, "sites": [["Ca", "4a", 0, 0.0976, 0], ["Ca", "4a", 0, 0.1455, 0.3691], ["Ga", "4a", 0, 0.466, 0.2206], ["Rh", "4a", 0, 0.2193, 0.642], ["O", "4a", 0, 0.0616, 0.6294], ["O", "4a", 0, 0.2726, 0.011], ["O", "4a", 0, 0.3085, 0.2651], ["O", "4a", 0, 0.3823, 0.6697], ["O", "4a", 0, 0.4961, 0.8931]], "relaxed_in": "r²SCAN", "starting_structure": "a calculated one from the Alexandria database"}, "ground_state": {"method": "r²SCAN", "program": "dft", "energy_above_hull_meV_per_atom": 28, "magnetic_order": "none"}, "notes_on_the_results": {"notes": ["The longitudinal e is largest in size along c, at +1.71 C/m². Of that, −0.12 comes from the electrons with the atoms held, and +1.83 from the atoms' shifts.", "A plate's most nearly longitudinal thickness vibration has a coupling k² of up to 18.1%, with the plate's normal along c. Along it, the static permittivity with the cell held is 13.0, and the stiffness against stretching is 114 GPa. A shear thickness vibration's k² is up to 13.6%, with the normal along (x, y, z) = (0.00, 0.51, 0.86). Its motion is along (x, y, z) = (0.00, −0.67, 0.74), with an e of 0.93 C/m² in size and a stiffness at zero field of 45.2 GPa. The static permittivity along that normal is 13.7.", "In a film that its substrate holds in the plane, the transverse coefficient e₃₁,f, which is the charge on its faces for a stretch in the plane, is up to 1.46 C/m² in size, with the film's normal along c. With that normal, e₃₁,f is −1.46 C/m² for a stretch along (x, y, z) = (0.00, 1.00, 0.00), against −0.28 for one across that. Of the −1.46, +0.20 comes from the electrons with the atoms held, and −1.66 from the atoms' shifts. The harvesting figure e₃₁,f²/ε is up to 15.1 GPa, with the normal along c, where the film's relative permittivity is 15.9.", "In size, the largest longitudinal d is 20.0 pC/N, along c. The largest voltage coefficient g of a plate with electrodes on its faces, which is d over the free crystal's permittivity, both along its normal, is 134 mV m/N, along c. The largest shear coefficient of any cut is 19.3 pC/N in size, with the field along (x, y, z) = (0.00, 0.59, 0.80), and the shear in a plane that contains the field. The hydrostatic coefficient, which is the polarisation that an equal pressure on all sides gives, is 13.9 pC/N in size. For a field along the polar axis, in whichever sense gives the larger result, the least of the three principal strain coefficients is −5.8 pC/N."]}, "run_times": {"this_property": ["r²SCAN DFPT Γ-point phonons, permittivity and Born charges with their ground state (18 atoms, 96 k-points, further k-points of its own for the field's response): 91 s on 16 vCPUs (AMD EPYC).", "r²SCAN single point with Berry-phase polarisation, 7 runs (18 atoms, 400 k-points): 13 to 36 s each on 16 vCPUs, summing to 2.7 min.", "Together these used 68 vCPU-minutes."]}}